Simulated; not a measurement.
{"formula": "TlSc2I6", "space_group": "C2/m", "property": "orbital make-up of the electronic states", "method": {"name": "r²SCAN+rVV10, with Löwdin's projections of the states", "program": "our DFT code", "known_error": "In our tests on 61 crystals, our DFT code and VASP agreed within 0.05 eV on a centre and 1 point on a share nine times in ten, but another choice of orbitals often changes a share by 10 to 60% of itself, and typically moves a centre by 0.1 eV, or by 0.3 for an early metal's d and 0.7 for a metal's p."}, "notes": ["Our DFT code projects the states on free atoms' orbitals, made orthogonal by Löwdin's method, and our own script averages over energy, so counts and shares are approximate.", "A shell's centre is the mean energy of the middle 80% of its filled states, over all its element's atoms, and its marks are the means around their 10% and 90% points. Its count includes its share of the bonds, so a formally empty shell has one too.", "Energies are from the valence-band top, and states are counted down to −17 eV. A shell may have gaps between its marks, so its centre is a mean and needn't be a level. Weight in a distant band can pull a mark far out, and the centre too.", "The shares of the highest filled and the lowest empty state are means over any states that are degenerate with them. Those within 0.3 eV can differ, since a flatter band nearby can outweigh that state.", "The rest of the states lies in shells that aren't named, such as most elements' outer s, or in no orbital, as between the atoms. Most metals' empty p shells aren't projected on, so their neighbours' counts and shares take in part of that weight.", "The d shell of Sc is wide enough to take in part of the neighbours' states, so its weight in the filled states can be too high.", "These states are calculated without spin–orbit coupling, which would split I 5p and Tl 6p.", "The remaining notes are on the crystal's structure and ground state.", "Without a U, the gap in r²SCAN+rVV10 of a compound with moments on an open d shell can be several times too narrow.", "r²SCAN+rVV10 can choose the wrong magnetic order, or give one to a crystal that really has none."], "caution": "The crystal's structure or ground state is in some doubt; see the notes after the results.", "values": {"filled_shells": {"Tl 6s": {"electrons_per_atom": 2.0, "centre_eV": -6.0, "lower_mark_eV": -7.0, "upper_mark_eV": -2.5}, "Tl 6p": {"electrons_per_atom": 1.0, "centre_eV": null, "lower_mark_eV": null, "upper_mark_eV": -2.9}, "Sc 3d": {"electrons_per_atom": 1.7, "centre_eV": -3.12, "lower_mark_eV": null, "upper_mark_eV": 0.0}, "I 5p": {"electrons_per_atom": 5.3, "centre_eV": -3.79, "lower_mark_eV": -5.1, "upper_mark_eV": -2.6}}, "shares_within_0.3_eV_of_the_valence_band_top_percent": {"Sc 3d": 86, "I 5p": 8, "Tl 6p": 3, "the rest": 3}, "shares_within_0.3_eV_of_the_conduction_band_bottom_percent": {"Sc 3d": 84, "Tl 6p": 6, "I 5p": 5, "the rest": 5}, "shares_of_the_highest_filled_state_percent": {"Sc 3d": 86, "I 5p": 9, "Tl 6p": 3, "the rest": 3}, "shares_of_the_lowest_empty_state_percent": {"Sc 3d": 79, "Tl 6p": 12, "I 5p": 3, "the rest": 6}}, "structure": {"cell": {"a": 7.451, "b": 12.602, "c": 7.697, "beta": 91.35}, "sites": [["Tl", "2a", 0, 0, 0], ["Sc", "4h", 0, 0.3481, 0.5], ["I", "4i", 0.3691, 0, 0.7437], ["I", "8j", 0.1746, 0.1791, 0.2875]], "relaxed_in": "r²SCAN+rVV10", "starting_structure": "a calculated one from the Alexandria database"}, "ground_state": {"method": "r²SCAN+rVV10", "program": "our DFT code", "energy_above_hull_meV_per_atom": 70, "magnetic_order": "antiferromagnetic", "kind_of_order_is_decided_in_this_method": false}, "notes_on_the_results": {"notes": ["Part of Tl 6p lies far down, among the s bands, which pull its lower mark down to −14.0 eV, and can pull its centre too, which comes out at −6.01 eV, so neither is given as a value.", "Part of Sc 3d lies far down, among the s bands, which pull its lower mark down to −7.9 eV, so that isn't given as a value.", "The remaining notes are on the crystal's structure and ground state.", "The crystal's relaxation began in space group P-31m with 9 atoms in the primitive cell, and didn't keep that symmetry.", "The magnetic order is undecided, since the lowest states are too close to rank with confidence.", "The ground state's band edges weren't searched for again with spin–orbit coupling, so its gap with that may be too wide."]}, "run_times": {"this_property": ["Our DFT code, r²SCAN+rVV10 single point with density of states (18 atoms, 45 k-points, 288-point k-mesh for the density of states, spin-polarised): 63 s on 16 vCPUs (AMD EPYC)."]}}